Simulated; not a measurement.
{"formula": "InCr2Se4", "space_group": "Fd-3m", "property": "relaxed structure and formation energy", "method": {"name": "r²SCAN", "program": "dft", "known_error": "On magnetic metals in our tests, it missed measured formation enthalpies by 0.08 eV per atom and volumes by 2% on average. Its competing phases and elements may have used any of our builds. Put on one zero, their energies agreed within 0.13 meV per atom in nine of ten, but about one magnetic run in fifty ended in another state."}, "notes": ["A learned potential took the relaxation's first steps, and DFT finished it. No distortion of lower symmetry was looked for, except any that an order of spins or orbitals brings, so the crystal may be unstable against one.", "The hull is built from a list of measured and predicted phases of these elements, in the same method. Most of those were relaxed by a learned potential and then loosely by DFT, which in a few left the potential's cell as it was.", "In our tests the cohesive energies of 22 transition metals missed by 0.4 eV per atom on average, and a compound carries its elements' errors in proportion.", "The states at the Fermi level are averaged over about 0.1 eV.", "Our list of phases has no other structure of this formula, so none was compared.", "Without a U, r²SCAN can turn an insulating sulfide or selenide with moments into a metal, as r²SCAN did GaV₄S₈ in our tests, though most such metals had no gap in HSE06 either.", "r²SCAN can give a metal moments that are too large, or that the real one lacks, and can choose the wrong order."], "values": {"formation_energy_eV_per_atom": -0.779, "energy_above_hull_meV_per_atom": 12, "cohesive_energy_eV_per_atom": 3.56, "band_gap_eV": 0.0, "states_at_fermi_level_per_eV_per_atom": 0.31, "unenhanced_sommerfeld_coefficient_mJ_per_K2_per_mol_of_atoms": 0.74, "density_g_per_cm3": 5.45, "volume_Å3_per_atom": 23.28, "magnetic_order": "ferromagnetic", "kind_of_order_is_decided_in_this_method": true, "net_moment_μB_per_formula_unit": 6.82, "dimensions_of_bonding": 3, "is_polar": false, "nearest_neighbours_Å": {"Cr–Se": 2.59, "In–Se": 2.63}, "neighbours": {"In": "4 Se at 2.63 Å [InSe₄ tetrahedron]", "Cr": "6 Se at 2.59 Å [CrSe₆ octahedron, angles 83 to 97°]", "Se": "3 Cr at 2.59 Å and 1 In at 2.63 Å"}, "shortest_distances_of_other_pairs_Å": {"Cr–Cr": 3.86}, "lowest_mixture_of_other_formulas": [{"formula": "Cr2Se3", "space_group": "R-3", "share_of_atoms": 0.714, "formation_energy_eV_per_atom": -0.834, "structure_is_from": "the Materials Project"}, {"formula": "InSe", "space_group": "P6_3/mmc", "share_of_atoms": 0.286, "formation_energy_eV_per_atom": -0.682, "structure_is_from": "the Materials Project"}], "energy_above_that_mixture_meV_per_atom": 12}, "structure": {"origin_choice": 2, "cell": {"a": 10.925}, "sites": [["In", "8a", 0.125, 0.125, 0.125], ["Cr", "16d", 0.5, 0.5, 0.5], ["Se", "32e", 0.2641, 0.2641, 0.2641]], "relaxed_in": "r²SCAN", "before_relaxation": {"source": "a calculated one from the Open Quantum Materials Database", "space_group": "Fd-3m", "origin_choice": 2, "cell": {"a": 10.951}, "sites": [["In", "8a", 0.125, 0.125, 0.125], ["Cr", "16d", 0.5, 0.5, 0.5], ["Se", "32e", 0.2663, 0.2663, 0.2663]]}}, "notes_on_the_results": {"notes": ["Through its 4 Se, In shares corners with 12 Cr. Through its 6 Se, Cr shares edges with 6 Cr, and corners with 6 In.", "The formation energy is relative to tetragonal In, antiferromagnetic bcc Cr and trigonal Se.", "The relaxed crystal is itself among the listed phases, one from OQMD."]}, "run_times": {"relaxation_and_ground_state": ["The learned potential PET-OMat, first guess at the structure, which DFT may not use (14 atoms): 10 s on 4 vCPUs (AMD EPYC).", "r²SCAN single point, 3 runs (14 atoms, spin-polarised): from 10 s (3×3×3 k-mesh) to 22 s (6×6×6 k-mesh, light settings) on 4 vCPUs (AMD EPYC), summing to 49 s.", "r²SCAN single point, 6 runs (spin-polarised): from 11 s (14 atoms, 5×5×5 k-mesh, light settings) to 73 s (28 atoms, 196 k-points) on 16 vCPUs (AMD EPYC), summing to 2.8 min.", "r²SCAN relaxation, 2 runs (spin-polarised, 5 steps): 8 s (14 atoms, 5×5×5 k-mesh) and 37 s (28 atoms, 64 k-points) on 16 vCPUs (AMD EPYC).", "r²SCAN single point with band energies (14 atoms, 7×7×7 k-mesh, bands at 47 k-points, spin-polarised): 20 s on 16 vCPUs (AMD EPYC).", "Together these used 65 vCPU-minutes."]}}